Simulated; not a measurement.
{"material": "Zr7As4", "space_group": "C2/m (12)", "method": "Plane-wave PAW DFT in our DFT code, on a perfect, fully ordered crystal, which may really be disordered, or stable only at another pressure or temperature. The main method, r²SCAN, relaxed it at 0 K within its space group, and searched its primitive cell for a lower electronic or magnetic state. Its Fermi surface is in r²SCAN, PBEsol, LAK (the meta-GGA of Lebeda, Aschebrock and Kümmel), HSE06 and r²SCAN with spin–orbit coupling, all from that structure and any moments, with no further search. Spin–orbit coupling is left out unless it's named. The interpolated bands were cut into sheets at a row of energies, for a thermal mean at 295 K, and Chambers's formula was summed over the electrons' semiclassical orbits on them, without magnetic breakdown. Except in any section on phonons, the scattering isn't calculated. Every state is assumed to have either the same mean free path λ or the same relaxation time, whose size then cancels from the weak-field Hall coefficient. In r²SCAN, PBEsol, LAK, HSE06 and r²SCAN with spin–orbit coupling the sheets are the program's coarser ones, since the run with the usual ones failed. The Hall tensors for assumed scattering in r²SCAN, PBEsol, LAK, HSE06 and r²SCAN with spin–orbit coupling, at 295 K, and any bands' parts of them, come instead from further runs, in which our own code summed the weak-field limit of Chambers's formula over the sheets' triangles, with no orbits. Those sheets were cut at the usual accuracy.", "definitions": "The Hall tensor R is that of E = (R B) × J, and is negative for electrons. Its mean is a third of its trace. The Hall density is 1/|eR|, from that mean, and counts the carriers only for a single round pocket. ρλ is the resistivity times an equal path, and its mean is that of the mean conductivity. The Hall mobility is the size of the mean R over the mean resistivity, so in an anisotropic metal it mixes directions. It's left out where the anisotropy is extreme, or puts it above the mobility for every choice of axes. The ballistic conductance is per area of the named plane. x lies along a, y in the plane of a and b, and z at right angles to both.", "tests": "Our tests, as shares of a Hall tensor's largest component (or of 0.5e-10 m³/C, if that is more), for assumed scattering: in the main method, finer meshes and sheets moved about 4,000 metals' tensors at 0 K by a median 0.3%, about one in 100 by over 10%, and the worst by 56%. Our own sum over the triangles stands in for the orbits where the usual sheets failed, where ρλ differs over tenfold between directions, or where the tensors at 0 and 295 K lie very far apart. In PBEsol, VASP with BoltzTraP2 repeated 131 cells of up to 8 atoms within a median 2.5% for equal paths and 5% for equal times, though a tenth were over about 20% off, and the worst 73%. The finer settings moved the mean transverse magnetoresistance at 100 T nm by a median 0.3% of itself and up to 20%, where it's over 0.001%. HSE06's k-mesh is twice as coarse as the others', and neither it nor the phonons' meshes were tested.", "lab_check": "Our Hall coefficients missed their lab check, which was fixed beforehand for equal paths. In 15 nonmagnetic compounds at room temperature, two of them silicides and none an aluminide, the main method's differed from the measured ones by a median 59%, with one sign wrong, and 5 of 14 elements' signs were wrong too. For equal times the compounds' differed by 57%, with no sign wrong. With the phonons' own scattering they differed by 39%, with no sign wrong, in the 14 that gave a value. Most of the measurements are of films or were read off figures, and three doubtful ones were left out. Other studies of three of our worst misses, which we looked for only afterwards, differ from those used by up to tenfold and lie nearer to ours, so these figures may overstate our errors up to twofold.", "series": ["The As–Zr system: Hall coefficients"], "doubts": ["Some of these results are doubtful; see the notes after them."], "with_the_phonons'_scattering": "Its phonons weren't calculated, so its stability is unchecked too.", "Hall_coefficient_at_295_K_for_assumed_scattering_1e-10_m3_C": {"r²SCAN": {"equal_mean_free_paths": {"xx": -0.747, "xz": 1.79, "zx": 2.51, "zz": 5.2, "mean": 1.71}, "equal_relaxation_times": {"xx": 4.01, "xz": 1.29, "yy": 3.06, "zx": 1.74, "zz": 6.99, "mean": 4.69}}, "PBEsol": {"equal_mean_free_paths": {"xx": -0.825, "xz": 1.72, "yy": -1.69, "zx": 2.47, "zz": 3.9, "mean": 0.464}, "equal_relaxation_times": {"xx": 3.81, "xz": 1.55, "yy": -1.67, "zx": 2.2, "zz": 7.04, "mean": 3.06}}, "LAK": {"equal_mean_free_paths": {"xx": -0.56, "xz": 2.06, "yy": 0.711, "zx": 2.87, "zz": 4.41, "mean": 1.52}, "equal_relaxation_times": {"xx": 5.05, "xz": 1.25, "yy": 3.79, "zx": 1.64, "zz": 6.91, "mean": 5.25}}, "HSE06": {"equal_mean_free_paths": {"xx": -0.5, "xz": 2.42, "yy": 5.58, "zx": 3.21, "zz": 4.48, "mean": 3.19}, "equal_relaxation_times": {"xx": 5.58, "xz": 1.2, "yy": 7.95, "zx": 1.5, "zz": 6.43, "mean": 6.66}}, "r²SCAN with spin–orbit coupling": {"equal_mean_free_paths": {"xx": -0.349, "xz": 1.74, "yy": 1.4, "zx": 2.41, "zz": 5.17, "mean": 2.07}, "equal_relaxation_times": {"xx": 4.31, "xz": 1.22, "yy": 2.81, "zx": 1.63, "zz": 6.99, "mean": 4.7}}}, "its_mean_for_equal_paths": {"sign": "All 5 methods with a value have it positive, though they share that assumption.", "range_across_methods_1e-10_m3_C": 2.73, "as_percent_of_their_mean_size": 150.0}, "from_that_mean": {"r²SCAN": {"sign": "as of holes", "Hall_density_1e22_per_cm3": 3.66, "Hall_density_per_atom": 0.731, "Hall_mobility_for_each_nm_of_path_cm2_V_s": 0.598}, "PBEsol": {"sign": "as of holes", "Hall_density_1e22_per_cm3": 13.5, "Hall_density_per_atom": 2.69, "Hall_mobility_for_each_nm_of_path_cm2_V_s": 0.167}, "LAK": {"sign": "as of holes", "Hall_density_1e22_per_cm3": 4.11, "Hall_density_per_atom": 0.821, "Hall_mobility_for_each_nm_of_path_cm2_V_s": 0.523}, "HSE06": {"sign": "as of holes", "Hall_density_1e22_per_cm3": 1.96, "Hall_density_per_atom": 0.391, "Hall_mobility_for_each_nm_of_path_cm2_V_s": 1.09}, "r²SCAN with spin–orbit coupling": {"sign": "as of holes", "Hall_density_1e22_per_cm3": 3.01, "Hall_density_per_atom": 0.602, "Hall_mobility_for_each_nm_of_path_cm2_V_s": 0.716}}, "by_band_in_r²SCAN_for_equal_paths": {"about": "The bands near the Fermi level, upwards in energy, but for those with next to no part. Two that a screw axis sticks together on a face of the zone count as one.", "bands": [{"percent_of_the_conductivity": 0.0, "part_of_the_mean_Hall_coefficient_1e-10_m3_C": 0.023}, {"percent_of_the_conductivity": 0.6, "part_of_the_mean_Hall_coefficient_1e-10_m3_C": 0.277}, {"percent_of_the_conductivity": 7.6, "part_of_the_mean_Hall_coefficient_1e-10_m3_C": 2.52}, {"percent_of_the_conductivity": 15.2, "part_of_the_mean_Hall_coefficient_1e-10_m3_C": 0.566}, {"percent_of_the_conductivity": 17.4, "part_of_the_mean_Hall_coefficient_1e-10_m3_C": 0.322}, {"percent_of_the_conductivity": 18.4, "part_of_the_mean_Hall_coefficient_1e-10_m3_C": -0.575}, {"percent_of_the_conductivity": 15.5, "part_of_the_mean_Hall_coefficient_1e-10_m3_C": 0.254}, {"percent_of_the_conductivity": 24.6, "part_of_the_mean_Hall_coefficient_1e-10_m3_C": -1.1}, {"percent_of_the_conductivity": 0.6, "part_of_the_mean_Hall_coefficient_1e-10_m3_C": -0.568}, {"percent_of_the_conductivity": 0.0, "part_of_the_mean_Hall_coefficient_1e-10_m3_C": -0.01}]}, "magnetoresistance": {"about": "The rise of the resistivity in a field, in % and to no finer than 0.001, for equal paths. It depends only on the field times the path. A mean is over fields and currents along x, y and z. These values have no lab check.", "transverse_mean": {"r²SCAN": {"100 T nm": 4.3, "1000 T nm": 92.0}, "PBEsol": {"100 T nm": 4.3, "1000 T nm": 97.0}, "LAK": {"100 T nm": 4.2, "1000 T nm": 91.0}, "HSE06": {"100 T nm": 4.0, "1000 T nm": 88.0}, "r²SCAN with spin–orbit coupling": {"100 T nm": 4.1, "1000 T nm": 92.0}}, "longitudinal_mean": {"r²SCAN": {"100 T nm": 2.5, "1000 T nm": 41.0}, "PBEsol": {"100 T nm": 2.3, "1000 T nm": 38.0}, "LAK": {"100 T nm": 2.4, "1000 T nm": 42.0}, "HSE06": {"100 T nm": 2.2, "1000 T nm": 41.0}, "r²SCAN with spin–orbit coupling": {"100 T nm": 2.3, "1000 T nm": 40.0}}, "in_r²SCAN_at_100_T_nm": {"field along x": {"current along x": 3.5, "current along y": 2.3, "current along z": 8.3}, "field along y": {"current along x": 3.5, "current along y": 0.86, "current along z": 3.9}, "field along z": {"current along x": 5.8, "current along y": 2.1, "current along z": 3.0}}}, "Fermi_surface": {"r²SCAN": {"rho_lambda_1e-16_ohm_m2": {"xx": 46.1, "xz": 0.25, "yy": 18.6, "zx": 0.25, "zz": 33.7, "mean": 28.5}, "mean_speed_1e5_m_s": 2.52, "ballistic_conductance_1e15_S_m2": {"(001)": 0.239, "(100)": 0.197, "(010)": 0.346, "(110)": 0.34, "(101)": 0.226, "(011)": 0.34, "(111)": 0.332}}, "PBEsol": {"rho_lambda_1e-16_ohm_m2": {"xx": 44.0, "xz": 0.564, "yy": 18.7, "zx": 0.564, "zz": 31.7, "mean": 27.8}, "mean_speed_1e5_m_s": 2.31, "ballistic_conductance_1e15_S_m2": {"(001)": 0.25, "(100)": 0.204, "(010)": 0.349, "(110)": 0.342, "(101)": 0.236, "(011)": 0.343, "(111)": 0.334}}, "LAK": {"rho_lambda_1e-16_ohm_m2": {"xx": 47.0, "xz": 0.726, "yy": 18.7, "zx": 0.726, "zz": 35.0, "mean": 29.1}, "mean_speed_1e5_m_s": 2.58, "ballistic_conductance_1e15_S_m2": {"(001)": 0.232, "(100)": 0.193, "(010)": 0.342, "(110)": 0.336, "(101)": 0.219, "(011)": 0.336, "(111)": 0.327}}, "HSE06": {"rho_lambda_1e-16_ohm_m2": {"xx": 49.4, "xz": -0.581, "yy": 18.3, "zx": -0.581, "zz": 36.6, "mean": 29.3}, "mean_speed_1e5_m_s": 3.01, "ballistic_conductance_1e15_S_m2": {"(001)": 0.226, "(100)": 0.188, "(010)": 0.347, "(110)": 0.34, "(101)": 0.215, "(011)": 0.34, "(111)": 0.331}}, "r²SCAN with spin–orbit coupling": {"rho_lambda_1e-16_ohm_m2": {"xx": 47.1, "xz": 0.331, "yy": 18.6, "zx": 0.331, "zz": 34.8, "mean": 28.9}, "mean_speed_1e5_m_s": 2.48, "ballistic_conductance_1e15_S_m2": {"(001)": 0.233, "(100)": 0.193, "(010)": 0.344, "(110)": 0.338, "(101)": 0.221, "(011)": 0.338, "(111)": 0.329}}}, "at_0_K": {"Hall_coefficient_1e-10_m3_C": {"r²SCAN": {"equal_mean_free_paths": {"xx": -0.552, "xz": 2.38, "yy": 5.01, "zx": 3.5, "zz": 10.6, "mean": 5.01}, "equal_relaxation_times": {"xx": 6.65, "xz": 0.566, "yy": 3.73, "zx": 0.775, "zz": 7.41, "mean": 5.93}}}, "largest_change_of_a_component_with_finer_meshes_and_sheets_in_r²SCAN": {"equal_mean_free_paths": {"1e-10_m3_C": 0.035, "percent_of_the_largest_component": 0.3}, "equal_relaxation_times": {"1e-10_m3_C": 0.038, "percent_of_the_largest_component": 0.5}}}, "copper_calculated_likewise": {"Hall_coefficient_at_295_K_1e-10_m3_C": {"with_the_phonons'_scattering": {"r²SCAN": -0.399, "PBEsol": -0.389, "RPBE": -0.477}, "equal_mean_free_paths": {"r²SCAN": -0.357, "PBEsol": -0.358, "LAK": -0.35, "HSE06": -0.375}, "equal_relaxation_times": {"r²SCAN": -0.452, "PBEsol": -0.453, "LAK": -0.444, "HSE06": -0.472}}, "transverse_magnetoresistance_at_100_T_nm_percent": {"r²SCAN": 0.027, "PBEsol": 0.027, "LAK": 0.027, "HSE06": 0.028}}, "structure_in_r²SCAN": {"conventional_cell": {"lengths_A": [16.2746, 3.7037, 15.1021], "angles_deg": [90.0, 104.87, 90.0]}, "primitive_vectors_A": [[8.1373, -1.8519, 0.0], [8.1373, 1.8519, 0.0], [-3.8752, 0.0, 14.5964]], "fractional_sites": [["Zr", 0.0, 0.0, 0.0], ["Zr", 0.5, 0.5, 0.5], ["Zr", 0.0032, 0.0032, 0.6642], ["Zr", 0.9968, 0.9968, 0.3358], ["Zr", 0.1793, 0.1793, 0.5433], ["Zr", 0.8207, 0.8207, 0.4567], ["Zr", 0.1955, 0.1955, 0.3082], ["Zr", 0.8045, 0.8045, 0.6918], ["Zr", 0.2057, 0.2057, 0.7962], ["Zr", 0.7943, 0.7943, 0.2038], ["Zr", 0.3384, 0.3384, 0.0326], ["Zr", 0.6616, 0.6616, 0.9674], ["Zr", 0.43, 0.43, 0.8332], ["Zr", 0.57, 0.57, 0.1668], ["As", 0.0621, 0.0621, 0.8503], ["As", 0.9379, 0.9379, 0.1497], ["As", 0.1779, 0.1779, 0.1089], ["As", 0.8221, 0.8221, 0.8911], ["As", 0.3698, 0.3698, 0.3401], ["As", 0.6302, 0.6302, 0.6599], ["As", 0.3731, 0.3731, 0.6007], ["As", 0.6269, 0.6269, 0.3993]]}, "notes_on_the_results": {"doubts": ["In HSE06 the program warned of a possible lower state, with a gap or unpaired spins, though true metals can get that warning too. None was searched for.", "For a field along at least one axis, the Hall coefficient's sign depends on the scattering.", "In r²SCAN its ρλ differs 2.5-fold between directions, so a polycrystal's Hall coefficient can lie far from this mean."]}, "run_times": ["r²SCAN relaxation of the crystal, with a search for lower electronic states, in our DFT code (22 atoms): 963 s on 32 vCPUs (AMD EPYC).", "r²SCAN Fermi sheets at 295 K, with their orbits in a magnetic field, in our DFT code, in which at least one calculation stopped for want of memory: 300 s on 16 vCPUs (AMD EPYC).", "r²SCAN Fermi sheets at 295 K, with their orbits in a magnetic field, in our DFT code (22 atoms): 291 s on 16 vCPUs (AMD EPYC 9755).", "r²SCAN Fermi sheets at 0 K, with their orbits in a magnetic field, in our DFT code, 2 runs (22 atoms): 171 to 653 s each on 16 vCPUs (Intel Xeon).", "PBEsol Fermi sheets at 295 K, with their orbits in a magnetic field, in our DFT code, in which at least one calculation stopped for want of memory: 515 s on 16 vCPUs (Intel Xeon).", "PBEsol Fermi sheets at 295 K, with their orbits in a magnetic field, in our DFT code (22 atoms): 111 s on 16 vCPUs (AMD EPYC).", "LAK Fermi sheets at 295 K, with their orbits in a magnetic field, in our DFT code, in which at least one calculation stopped for want of memory: 373 s on 16 vCPUs (AMD EPYC).", "LAK Fermi sheets at 295 K, with their orbits in a magnetic field, in our DFT code (22 atoms): 337 s on 16 vCPUs (Intel Xeon).", "HSE06 Fermi sheets at 295 K, with their orbits in a magnetic field, in our DFT code, in which at least one calculation stopped for want of memory: 1,440 s on 16 vCPUs (Intel Xeon).", "HSE06 Fermi sheets at 295 K, with their orbits in a magnetic field, in our DFT code (22 atoms): 488 s on 16 vCPUs (Intel Xeon).", "r²SCAN with spin–orbit coupling Fermi sheets at 295 K, with their orbits in a magnetic field, in our DFT code, in which at least one calculation stopped for want of memory, 2 runs: 280 to 305 s each on 16 vCPUs (AMD EPYC).", "r²SCAN with spin–orbit coupling Fermi sheets at 295 K, with their orbits in a magnetic field, in our DFT code (22 atoms): 272 s on 32 vCPUs (AMD EPYC).", "r²SCAN Fermi sheets at 295 K, for the sum over their triangles, in our DFT code (22 atoms): 1,377 s on 16 vCPUs (AMD EPYC).", "PBEsol Fermi sheets at 295 K, for the sum over their triangles, in our DFT code (22 atoms): 811 s on 16 vCPUs (AMD EPYC).", "LAK Fermi sheets at 295 K, for the sum over their triangles, in our DFT code (22 atoms): 1,889 s on 16 vCPUs (Intel Xeon).", "HSE06 Fermi sheets at 295 K, for the sum over their triangles, in our DFT code (22 atoms): 2,385 s on 16 vCPUs (Intel Xeon).", "r²SCAN with spin–orbit coupling Fermi sheets at 295 K, for the sum over their triangles, in our DFT code, in which at least one calculation stopped for want of memory: 397 s on 16 vCPUs (Intel Xeon 6975P-C).", "r²SCAN with spin–orbit coupling Fermi sheets at 295 K, for the sum over their triangles, in our DFT code, in which at least one calculation stopped for want of memory: 506 s on 32 vCPUs (AMD EPYC).", "r²SCAN with spin–orbit coupling Fermi sheets at 295 K, for the sum over their triangles, in our DFT code (22 atoms): 3,499 s on 32 vCPUs (AMD EPYC)."]}